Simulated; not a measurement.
{"formula": "Li3AlF6", "space_group": "Pna2_1", "property": "infrared spectrum", "method": {"name": "r²SCAN, from the harmonic vibrations at Γ and the Born charges", "program": "dft", "known_error": "In our tests of r²SCAN on 200 measured infrared and Raman lines of 41 crystals, half of the frequencies were within 1.6% and nine in ten within 7%, soft ones worst, but no intensity was compared with a measurement."}, "notes": ["By symmetry, the optical modes are 30A2, seen in Raman spectra alone; and 29A1 + 29B1 + 29B2, seen in both Raman and infrared spectra.", "Only a few kinds of bond are examined in naming a mode's motion, so it may also stretch others.", "The lines are at their harmonic, transverse frequencies. Stability away from Γ wasn't calculated. Intensities are areas, averaged over directions and for a mole of the formula as it's written. A relative one has the largest as 100, and is null where symmetry forbids the line. Brackets give the direction of the field that is absorbed. Only the main shares of the kinetic energy are given.", "The remaining notes are on the crystal's structure and ground state.", "The gap of a halide in r²SCAN is typically 25 to 35% too narrow, by our tests."], "caution": "Some of these results are doubtful; see the notes after them.", "values": {"infrared_active_lines": 87, "strongest_line_cm-1": 574, "its_intensity_km_per_mol": 342, "total_intensity_km_per_mol": 3211, "highest_polar_longitudinal_frequency_cm-1": 737, "lines": [{"frequency_cm-1": 85, "symmetry": "A1 (∥ c)", "relative_intensity": 0, "raman_active": true, "kinetic_energy": "F 83%", "motion": "shifts AlF₆ groups"}, {"frequency_cm-1": 86, "symmetry": "B2 (∥ b)", "relative_intensity": 2, "raman_active": true, "kinetic_energy": "F 93%", "motion": "turns AlF₆ groups"}, {"frequency_cm-1": 98, "symmetry": "A2", "relative_intensity": null, "raman_active": true, "kinetic_energy": "F 76%", "motion": "shifts AlF₆ groups"}, {"frequency_cm-1": 101, "symmetry": "B2 (∥ b)", "relative_intensity": 0, "raman_active": true, "kinetic_energy": "F 74%", "motion": "shifts AlF₆ groups"}, {"frequency_cm-1": 108, "symmetry": "B1 (∥ a)", "relative_intensity": 0, "raman_active": true, "kinetic_energy": "F 86%"}, {"frequency_cm-1": 112, "symmetry": "A1 (∥ c)", "relative_intensity": 3, "raman_active": true, "kinetic_energy": "F 72%", "motion": "shifts AlF₆ groups"}, {"frequency_cm-1": 122, "symmetry": "A2", "relative_intensity": null, "raman_active": true, "kinetic_energy": "F 85%", "motion": "turns AlF₆ groups"}, {"frequency_cm-1": 132, "symmetry": "B1 (∥ a)", "relative_intensity": 5, "raman_active": true, "kinetic_energy": "F 77%, Al 16%", "motion": "shifts AlF₆ groups"}, {"frequency_cm-1": 138, "symmetry": "A1 (∥ c)", "relative_intensity": 0, "raman_active": true, "kinetic_energy": "F 89%", "motion": "turns AlF₆ groups"}, {"frequency_cm-1": 142, "symmetry": "A2", "relative_intensity": null, "raman_active": true, "kinetic_energy": "F 77%, Al 17%", "motion": "shifts AlF₆ groups"}, {"frequency_cm-1": 147, "symmetry": "A1 (∥ c)", "relative_intensity": 0, "raman_active": true, "kinetic_energy": "F 82%"}, {"frequency_cm-1": 150, "symmetry": "B2 (∥ b)", "relative_intensity": 3, "raman_active": true, "kinetic_energy": "F 71%, Al 24%", "motion": "shifts AlF₆ groups"}, {"frequency_cm-1": 160, "symmetry": "B1 (∥ a)", "relative_intensity": 2, "raman_active": true, "kinetic_energy": "F 86%", "motion": "turns AlF₆ groups"}, {"frequency_cm-1": 173, "symmetry": "B2 (∥ b)", "relative_intensity": 0, "raman_active": true, "kinetic_energy": "F 84%", "motion": "turns AlF₆ groups"}, {"frequency_cm-1": 175, "symmetry": "B1 (∥ a)", "relative_intensity": 4, "raman_active": true, "kinetic_energy": "F 75%, Li 19%"}, {"frequency_cm-1": 176, "symmetry": "A2", "relative_intensity": null, "raman_active": true, "kinetic_energy": "F 90%", "motion": "turns AlF₆ groups"}, {"frequency_cm-1": 183, "symmetry": "A2", "relative_intensity": null, "raman_active": true, "kinetic_energy": "F 88%", "motion": "turns AlF₆ groups"}, {"frequency_cm-1": 187, "symmetry": "A1 (∥ c)", "relative_intensity": 0, "raman_active": true, "kinetic_energy": "F 84%", "motion": "turns AlF₆ groups"}, {"frequency_cm-1": 190, "symmetry": "B1 (∥ a)", "relative_intensity": 0, "raman_active": true, "kinetic_energy": "F 94%", "motion": "turns AlF₆ groups"}, {"frequency_cm-1": 194, "symmetry": "A2", "relative_intensity": null, "raman_active": true, "kinetic_energy": "F 75%"}, {"frequency_cm-1": 206, "symmetry": "A2", "relative_intensity": null, "raman_active": true, "kinetic_energy": "F 76%, Li 19%", "motion": "bends AlF₆ groups"}, {"frequency_cm-1": 208, "symmetry": "B2 (∥ b)", "relative_intensity": 13, "raman_active": true, "kinetic_energy": "F 93%", "motion": "bends AlF₆ groups"}, {"frequency_cm-1": 211, "symmetry": "B1 (∥ a)", "relative_intensity": 3, "raman_active": true, "kinetic_energy": "F 67%, Li 33%"}, {"frequency_cm-1": 214, "symmetry": "A1 (∥ c)", "relative_intensity": 5, "raman_active": true, "kinetic_energy": "F 90%", "motion": "bends AlF₆ groups"}, {"frequency_cm-1": 217, "symmetry": "A2", "relative_intensity": null, "raman_active": true, "kinetic_energy": "F 91%", "motion": "bends AlF₆ groups"}, {"frequency_cm-1": 221, "symmetry": "A1 (∥ c)", "relative_intensity": 12, "raman_active": true, "kinetic_energy": "Li 58%, F 40%"}, {"frequency_cm-1": 224, "symmetry": "B2 (∥ b)", "relative_intensity": 0, "raman_active": true, "kinetic_energy": "F 92%", "motion": "turns AlF₆ groups"}, {"frequency_cm-1": 227, "symmetry": "B1 (∥ a)", "relative_intensity": 22, "raman_active": true, "kinetic_energy": "F 69%, Li 30%", "motion": "bends AlF₆ groups"}, {"frequency_cm-1": 235, "symmetry": "A1 (∥ c)", "relative_intensity": 3, "raman_active": true, "kinetic_energy": "F 61%, Li 39%"}, {"frequency_cm-1": 242, "symmetry": "B1 (∥ a)", "relative_intensity": 7, "raman_active": true, "kinetic_energy": "F 73%, Li 24%", "motion": "bends AlF₆ groups"}, {"frequency_cm-1": 246, "symmetry": "B2 (∥ b)", "relative_intensity": 0, "raman_active": true, "kinetic_energy": "F 55%, Li 44%"}, {"frequency_cm-1": 253, "symmetry": "A2", "relative_intensity": null, "raman_active": true, "kinetic_energy": "Li 51%, F 48%"}, {"frequency_cm-1": 253, "symmetry": "B2 (∥ b)", "relative_intensity": 0, "raman_active": true, "kinetic_energy": "F 57%, Li 43%"}, {"frequency_cm-1": 255, "symmetry": "A2", "relative_intensity": null, "raman_active": true, "kinetic_energy": "Li 56%, F 42%"}, {"frequency_cm-1": 257, "symmetry": "B1 (∥ a)", "relative_intensity": 3, "raman_active": true, "kinetic_energy": "Li 79%, F 20%"}, {"frequency_cm-1": 266, "symmetry": "A1 (∥ c)", "relative_intensity": 26, "raman_active": true, "kinetic_energy": "Li 49%, F 47%"}, {"frequency_cm-1": 272, "symmetry": "B2 (∥ b)", "relative_intensity": 74, "raman_active": true, "kinetic_energy": "Li 60%, F 38%"}, {"frequency_cm-1": 276, "symmetry": "A2", "relative_intensity": null, "raman_active": true, "kinetic_energy": "Li 53%, F 40%"}, {"frequency_cm-1": 278, "symmetry": "A2", "relative_intensity": null, "raman_active": true, "kinetic_energy": "F 49%, Li 47%"}, {"frequency_cm-1": 281, "symmetry": "B2 (∥ b)", "relative_intensity": 26, "raman_active": true, "kinetic_energy": "Li 74%, F 23%"}, {"frequency_cm-1": 281, "symmetry": "B1 (∥ a)", "relative_intensity": 9, "raman_active": true, "kinetic_energy": "F 55%, Li 41%"}, {"frequency_cm-1": 284, "symmetry": "A1 (∥ c)", "relative_intensity": 5, "raman_active": true, "kinetic_energy": "Li 62%, F 28%"}, {"frequency_cm-1": 290, "symmetry": "A1 (∥ c)", "relative_intensity": 20, "raman_active": true, "kinetic_energy": "Li 51%, F 48%"}, {"frequency_cm-1": 291, "symmetry": "B1 (∥ a)", "relative_intensity": 4, "raman_active": true, "kinetic_energy": "Li 62%, F 35%"}, {"frequency_cm-1": 298, "symmetry": "B2 (∥ b)", "relative_intensity": 3, "raman_active": true, "kinetic_energy": "F 62%, Li 37%", "motion": "bends AlF₆ groups"}, {"frequency_cm-1": 301, "symmetry": "A1 (∥ c)", "relative_intensity": 18, "raman_active": true, "kinetic_energy": "F 66%, Li 31%", "motion": "bends AlF₆ groups"}, {"frequency_cm-1": 303, "symmetry": "B1 (∥ a)", "relative_intensity": 25, "raman_active": true, "kinetic_energy": "F 61%, Li 33%", "motion": "bends AlF₆ groups"}, {"frequency_cm-1": 304, "symmetry": "A2", "relative_intensity": null, "raman_active": true, "kinetic_energy": "F 70%, Li 27%", "motion": "bends AlF₆ groups"}, {"frequency_cm-1": 308, "symmetry": "A2", "relative_intensity": null, "raman_active": true, "kinetic_energy": "F 50%, Li 49%"}, {"frequency_cm-1": 313, "symmetry": "B2 (∥ b)", "relative_intensity": 0, "raman_active": true, "kinetic_energy": "F 74%, Li 23%", "motion": "bends AlF₆ groups"}, {"frequency_cm-1": 316, "symmetry": "A2", "relative_intensity": null, "raman_active": true, "kinetic_energy": "F 59%, Li 29%", "motion": "bends AlF₆ groups"}, {"frequency_cm-1": 320, "symmetry": "B2 (∥ b)", "relative_intensity": 23, "raman_active": true, "kinetic_energy": "F 59%, Li 39%", "motion": "bends AlF₆ groups"}, {"frequency_cm-1": 320, "symmetry": "A1 (∥ c)", "relative_intensity": 11, "raman_active": true, "kinetic_energy": "F 71%, Li 27%", "motion": "bends AlF₆ groups"}, {"frequency_cm-1": 321, "symmetry": "B1 (∥ a)", "relative_intensity": 3, "raman_active": true, "kinetic_energy": "F 79%, Li 19%", "motion": "bends AlF₆ groups"}, {"frequency_cm-1": 329, "symmetry": "A1 (∥ c)", "relative_intensity": 8, "raman_active": true, "kinetic_energy": "F 59%, Li 32%", "motion": "bends AlF₆ groups"}, {"frequency_cm-1": 335, "symmetry": "B2 (∥ b)", "relative_intensity": 26, "raman_active": true, "kinetic_energy": "Li 53%, F 43%"}, {"frequency_cm-1": 338, "symmetry": "B1 (∥ a)", "relative_intensity": 13, "raman_active": true, "kinetic_energy": "F 57%, Li 26%, Al 17%", "motion": "bends AlF₆ groups"}, {"frequency_cm-1": 349, "symmetry": "A1 (∥ c)", "relative_intensity": 17, "raman_active": true, "kinetic_energy": "F 58%, Li 33%"}, {"frequency_cm-1": 349, "symmetry": "A2", "relative_intensity": null, "raman_active": true, "kinetic_energy": "F 70%, Li 28%", "motion": "bends AlF₆ groups"}, {"frequency_cm-1": 351, "symmetry": "B2 (∥ b)", "relative_intensity": 17, "raman_active": true, "kinetic_energy": "F 70%, Li 28%", "motion": "bends AlF₆ groups"}, {"frequency_cm-1": 360, "symmetry": "B1 (∥ a)", "relative_intensity": 1, "raman_active": true, "kinetic_energy": "F 71%, Li 23%", "motion": "bends AlF₆ groups"}, {"frequency_cm-1": 362, "symmetry": "A2", "relative_intensity": null, "raman_active": true, "kinetic_energy": "Li 55%, F 38%"}, {"frequency_cm-1": 363, "symmetry": "A1 (∥ c)", "relative_intensity": 5, "raman_active": true, "kinetic_energy": "F 67%, Li 29%", "motion": "bends AlF₆ groups"}, {"frequency_cm-1": 364, "symmetry": "B1 (∥ a)", "relative_intensity": 12, "raman_active": true, "kinetic_energy": "F 47%, Li 44%"}, {"frequency_cm-1": 365, "symmetry": "A1 (∥ c)", "relative_intensity": 4, "raman_active": true, "kinetic_energy": "F 73%, Li 24%"}, {"frequency_cm-1": 371, "symmetry": "A2", "relative_intensity": null, "raman_active": true, "kinetic_energy": "Li 54%, F 41%"}, {"frequency_cm-1": 373, "symmetry": "B2 (∥ b)", "relative_intensity": 16, "raman_active": true, "kinetic_energy": "F 53%, Li 43%"}, {"frequency_cm-1": 374, "symmetry": "B2 (∥ b)", "relative_intensity": 2, "raman_active": true, "kinetic_energy": "F 70%, Li 23%", "motion": "bends AlF₆ groups"}, {"frequency_cm-1": 378, "symmetry": "B1 (∥ a)", "relative_intensity": 37, "raman_active": true, "kinetic_energy": "F 61%, Li 27%", "motion": "bends AlF₆ groups"}, {"frequency_cm-1": 383, "symmetry": "A1 (∥ c)", "relative_intensity": 1, "raman_active": true, "kinetic_energy": "F 69%, Li 23%", "motion": "bends AlF₆ groups"}, {"frequency_cm-1": 385, "symmetry": "B1 (∥ a)", "relative_intensity": 1, "raman_active": true, "kinetic_energy": "F 61%, Li 33%"}, {"frequency_cm-1": 387, "symmetry": "A1 (∥ c)", "relative_intensity": 17, "raman_active": true, "kinetic_energy": "F 53%, Li 44%"}, {"frequency_cm-1": 389, "symmetry": "B2 (∥ b)", "relative_intensity": 0, "raman_active": true, "kinetic_energy": "F 57%, Li 31%"}, {"frequency_cm-1": 391, "symmetry": "A2", "relative_intensity": null, "raman_active": true, "kinetic_energy": "Li 46%, F 46%"}, {"frequency_cm-1": 401, "symmetry": "B1 (∥ a)", "relative_intensity": 0, "raman_active": true, "kinetic_energy": "F 75%, Li 22%"}, {"frequency_cm-1": 407, "symmetry": "B1 (∥ a)", "relative_intensity": 1, "raman_active": true, "kinetic_energy": "F 87%"}, {"frequency_cm-1": 410, "symmetry": "A2", "relative_intensity": null, "raman_active": true, "kinetic_energy": "F 73%, Li 26%"}, {"frequency_cm-1": 413, "symmetry": "B2 (∥ b)", "relative_intensity": 0, "raman_active": true, "kinetic_energy": "F 90%", "motion": "stretches Al–F antisymmetrically"}, {"frequency_cm-1": 416, "symmetry": "A2", "relative_intensity": null, "raman_active": true, "kinetic_energy": "F 68%, Li 26%"}, {"frequency_cm-1": 419, "symmetry": "B2 (∥ b)", "relative_intensity": 1, "raman_active": true, "kinetic_energy": "F 66%, Li 32%"}, {"frequency_cm-1": 422, "symmetry": "A1 (∥ c)", "relative_intensity": 8, "raman_active": true, "kinetic_energy": "F 82%, Li 18%", "motion": "stretches Al–F antisymmetrically"}, {"frequency_cm-1": 423, "symmetry": "A1 (∥ c)", "relative_intensity": 38, "raman_active": true, "kinetic_energy": "F 55%, Li 44%"}, {"frequency_cm-1": 429, "symmetry": "B1 (∥ a)", "relative_intensity": 10, "raman_active": true, "kinetic_energy": "Li 75%, F 22%"}, {"frequency_cm-1": 429, "symmetry": "A2", "relative_intensity": null, "raman_active": true, "kinetic_energy": "F 64%, Li 35%"}, {"frequency_cm-1": 435, "symmetry": "B2 (∥ b)", "relative_intensity": 5, "raman_active": true, "kinetic_energy": "F 55%, Li 36%", "motion": "bends AlF₆ groups"}, {"frequency_cm-1": 445, "symmetry": "A1 (∥ c)", "relative_intensity": 33, "raman_active": true, "kinetic_energy": "Li 88%"}, {"frequency_cm-1": 446, "symmetry": "A2", "relative_intensity": null, "raman_active": true, "kinetic_energy": "F 79%, Li 19%", "motion": "stretches Al–F antisymmetrically"}, {"frequency_cm-1": 450, "symmetry": "B2 (∥ b)", "relative_intensity": 3, "raman_active": true, "kinetic_energy": "F 50%, Li 38%"}, {"frequency_cm-1": 459, "symmetry": "B1 (∥ a)", "relative_intensity": 13, "raman_active": true, "kinetic_energy": "Li 71%, F 28%"}, {"frequency_cm-1": 463, "symmetry": "B2 (∥ b)", "relative_intensity": 2, "raman_active": true, "kinetic_energy": "Li 60%, F 39%"}, {"frequency_cm-1": 464, "symmetry": "A1 (∥ c)", "relative_intensity": 6, "raman_active": true, "kinetic_energy": "F 49%, Li 32%, Al 19%"}, {"frequency_cm-1": 466, "symmetry": "A2", "relative_intensity": null, "raman_active": true, "kinetic_energy": "F 61%, Li 39%"}, {"frequency_cm-1": 475, "symmetry": "B1 (∥ a)", "relative_intensity": 0, "raman_active": true, "kinetic_energy": "F 62%, Li 34%"}, {"frequency_cm-1": 481, "symmetry": "A1 (∥ c)", "relative_intensity": 1, "raman_active": true, "kinetic_energy": "F 63%, Li 37%"}, {"frequency_cm-1": 486, "symmetry": "A2", "relative_intensity": null, "raman_active": true, "kinetic_energy": "Li 61%, F 37%"}, {"frequency_cm-1": 488, "symmetry": "B2 (∥ b)", "relative_intensity": 0, "raman_active": true, "kinetic_energy": "Li 63%, F 34%"}, {"frequency_cm-1": 499, "symmetry": "B2 (∥ b)", "relative_intensity": 0, "raman_active": true, "kinetic_energy": "F 53%, Li 42%"}, {"frequency_cm-1": 509, "symmetry": "A2", "relative_intensity": null, "raman_active": true, "kinetic_energy": "Li 55%, F 40%"}, {"frequency_cm-1": 509, "symmetry": "B1 (∥ a)", "relative_intensity": 1, "raman_active": true, "kinetic_energy": "F 71%, Li 26%", "motion": "stretches Al–F"}, {"frequency_cm-1": 520, "symmetry": "A1 (∥ c)", "relative_intensity": 1, "raman_active": true, "kinetic_energy": "Li 53%, F 32%"}, {"frequency_cm-1": 547, "symmetry": "B1 (∥ a)", "relative_intensity": 10, "raman_active": true, "kinetic_energy": "Li 49%, F 42%"}, {"frequency_cm-1": 560, "symmetry": "A1 (∥ c)", "relative_intensity": 0, "raman_active": true, "kinetic_energy": "F 94%", "motion": "stretches Al–F symmetrically"}, {"frequency_cm-1": 570, "symmetry": "B2 (∥ b)", "relative_intensity": 86, "raman_active": true, "kinetic_energy": "Al 53%, F 43%", "motion": "stretches Al–F antisymmetrically"}, {"frequency_cm-1": 574, "symmetry": "B1 (∥ a)", "relative_intensity": 100, "raman_active": true, "kinetic_energy": "F 48%, Al 40%", "motion": "stretches Al–F antisymmetrically"}, {"frequency_cm-1": 585, "symmetry": "B2 (∥ b)", "relative_intensity": 2, "raman_active": true, "kinetic_energy": "F 51%, Al 26%, Li 23%", "motion": "stretches Al–F"}, {"frequency_cm-1": 588, "symmetry": "A2", "relative_intensity": null, "raman_active": true, "kinetic_energy": "F 53%, Al 26%, Li 21%", "motion": "stretches Al–F"}, {"frequency_cm-1": 597, "symmetry": "A1 (∥ c)", "relative_intensity": 52, "raman_active": true, "kinetic_energy": "Al 45%, F 37%, Li 19%", "motion": "stretches Al–F antisymmetrically"}, {"frequency_cm-1": 604, "symmetry": "B1 (∥ a)", "relative_intensity": 1, "raman_active": true, "kinetic_energy": "F 49%, Li 34%, Al 18%", "motion": "stretches Al–F"}, {"frequency_cm-1": 616, "symmetry": "A2", "relative_intensity": null, "raman_active": true, "kinetic_energy": "F 43%, Al 38%, Li 18%", "motion": "stretches Al–F antisymmetrically"}, {"frequency_cm-1": 617, "symmetry": "B1 (∥ a)", "relative_intensity": 10, "raman_active": true, "kinetic_energy": "F 47%, Al 40%", "motion": "stretches Al–F antisymmetrically"}, {"frequency_cm-1": 617, "symmetry": "A1 (∥ c)", "relative_intensity": 29, "raman_active": true, "kinetic_energy": "Al 52%, F 34%", "motion": "stretches Al–F antisymmetrically"}, {"frequency_cm-1": 621, "symmetry": "B2 (∥ b)", "relative_intensity": 5, "raman_active": true, "kinetic_energy": "F 46%, Al 41%", "motion": "stretches Al–F antisymmetrically"}, {"frequency_cm-1": 627, "symmetry": "A1 (∥ c)", "relative_intensity": 0, "raman_active": true, "kinetic_energy": "Al 54%, F 32%", "motion": "stretches Al–F antisymmetrically"}, {"frequency_cm-1": 641, "symmetry": "B1 (∥ a)", "relative_intensity": 1, "raman_active": true, "kinetic_energy": "Al 55%, F 24%, Li 21%", "motion": "stretches Al–F antisymmetrically"}, {"frequency_cm-1": 687, "symmetry": "A2", "relative_intensity": null, "raman_active": true, "kinetic_energy": "Al 56%, F 36%", "motion": "stretches Al–F antisymmetrically"}, {"frequency_cm-1": 693, "symmetry": "A2", "relative_intensity": null, "raman_active": true, "kinetic_energy": "Al 44%, F 34%, Li 22%", "motion": "stretches Al–F antisymmetrically"}, {"frequency_cm-1": 694, "symmetry": "B2 (∥ b)", "relative_intensity": 3, "raman_active": true, "kinetic_energy": "Al 40%, F 35%, Li 25%", "motion": "stretches Al–F antisymmetrically"}]}, "structure": {"cell": {"a": 9.433, "b": 8.188, "c": 4.853}, "sites": [["Li", "4a", 0.1041, 0.0474, 0], ["Li", "4a", 0.1253, 0.6452, 0.4892], ["Li", "4a", 0.1464, 0.4517, 0.994], ["Al", "4a", 0.1285, 0.2597, 0.496], ["F", "4a", 0.0127, 0.4101, 0.6645], ["F", "4a", 0.0241, 0.257, 0.1847], ["F", "4a", 0.0279, 0.0971, 0.6445], ["F", "4a", 0.2255, 0.4334, 0.356], ["F", "4a", 0.237, 0.2659, 0.8009], ["F", "4a", 0.2458, 0.1173, 0.3221]], "relaxed_in": "r²SCAN", "starting_structure": "a calculated one from the Materials Project"}, "ground_state": {"method": "r²SCAN", "program": "dft", "energy_above_hull_meV_per_atom": 0, "magnetic_order": "none"}, "notes_on_the_results": {"notes": ["The second strongest line, at 570 cm⁻¹, is 86% as strong as the strongest, so a small error could make them change places.", "The Born charges, as means over directions and each element's atoms, are 1.06 for Li, 2.77 for Al and −0.99 for F. A line's dipole needn't follow from the mean Born charges, since their principal values run from −1.29 to −0.76 for F."]}, "run_times": {"this_property": ["r²SCAN DFPT Γ-point phonons, permittivity and Born charges with their ground state (40 atoms, 45 k-points, further k-points of its own for the field's response): 2.6 min on 16 vCPUs (AMD EPYC)."]}}